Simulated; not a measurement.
{"formula": "C16H10BrNO4", "space_group": "P-1", "property": "effective masses", "method": {"name": "r²SCAN+rVV10 without spin–orbit coupling or phonons, as the bare bands' conductivity masses, averaged over each edge's carriers at 300 K", "program": "The DFT code and BoltzTraP2 26.3.1"}, "notes": ["A carrier's mass is the harmonic mean over directions.", "The distance to the next band is the least at one k-point, among the states within 0.1 eV of the edge.", "A density-of-states mass gives the effective density of states at 300 K, and can lie under the conductivity mass where a band isn't parabolic.", "Values are capped at 50 mₑ. A heavier mass is only rough, and the interpolation's noise can make it far too light.", "Coordinates of k are in the reciprocal axes of the conventional cell.", "The remaining notes are on the crystal's structure and ground state.", "In a crystal of molecules, the gap in r²SCAN+rVV10 was typically 35 to 45% narrower than by G₀W₀ in our tests."], "structure": {"cell": {"a": 3.767, "b": 12.154, "c": 15.571, "alpha": 110.24, "beta": 94.63, "gamma": 91.64}, "sites": [["C", "2i", -0.0246, 0.4024, 0.2081], ["C", "2i", 0.0393, 0.7177, 0.8032], ["C", "2i", 0.1051, 0.1122, 0.7125], ["C", "2i", 0.0671, 0.1978, 0.1194], ["C", "2i", 0.1363, 0.5165, 0.711], ["C", "2i", 0.1062, 0.4324, 0.1361], ["C", "2i", 0.2357, 0.451, 0.6399], ["C", "2i", 0.1878, 0.2317, 0.0496], ["C", "2i", 0.2099, 0.3485, 0.0574], ["C", "2i", 0.3138, 0.3626, 0.4744], ["C", "2i", 0.3451, 0.9265, 0.662], ["C", "2i", 0.3447, 0.3596, 0.564], ["C", "2i", 0.4161, 0.8326, 0.4929], ["C", "2i", 0.4158, 0.2689, 0.4026], ["C", "2i", 0.4498, 0.8293, 0.5821], ["C", "2i", 0.4821, 0.2607, 0.5792], ["H", "2i", 0.0289, 0.8325, 0.3199], ["H", "2i", 0.0723, 0.9187, 0.2476], ["H", "2i", 0.0526, 0.1064, 0.1135], ["H", "2i", 0.1416, 0.7452, 0.7504], ["H", "2i", 0.2073, 0.4377, 0.4613], ["H", "2i", 0.336, 0.161, 0.758], ["H", "2i", 0.3087, 0.9081, 0.4805], ["H", "2i", 0.307, 0.3759, 0.0041], ["H", "2i", 0.3921, 0.2705, 0.3334], ["H", "2i", 0.4911, 0.7396, 0.3512], ["O", "2i", 0.0236, 0.6302, 0.2051], ["O", "2i", 0.2159, 0.0147, 0.6383], ["O", "2i", 0.3038, 0.5757, 0.0827], ["O", "2i", 0.3731, 0.9274, 0.7406], ["N", "2i", 0.1466, 0.5546, 0.1418], ["Br", "2i", 0.3201, 0.1177, 0.9418]], "relaxed_in": "r²SCAN+rVV10", "starting_structure": "a measured one from the Crystallography Open Database"}, "values": {"electron_mass_mₑ": 16, "electron_masses_by_direction_mₑ": {"at 8° from a": 7.2, "along [111]": 20, "at 16° from [01−1]": "over 50"}, "electron_density_of_states_mass_mₑ": 6.6, "effective_density_of_conduction_states_at_300_K_per_cm3": 4.3e+20, "conduction_bottom_at": "zone-boundary point k = (0.5, 0, −0.5)", "distance_to_the_next_conduction_band_eV": 0.11, "hole_mass_mₑ": 21, "hole_masses_by_direction_mₑ": {"at 11° from a": 11, "at 12° from the normal to the ab plane": 22, "at 4° from b": "over 50"}, "hole_density_of_states_mass_mₑ": 13, "effective_density_of_valence_states_at_300_K_per_cm3": 1.2e+21, "valence_top_at": "zone-boundary point k = (0.5, 0.5, −0.5)", "distance_to_the_next_valence_band_eV": 0.0}, "ground_state": {"method": "r²SCAN+rVV10", "program": "dft", "energy_above_hull_meV_per_atom": 417, "magnetic_order": "none"}, "notes_on_the_results": {"notes": ["Electrons, whose edge lies at the zone-boundary point k = (0.5, 0, −0.5): 7.18 mₑ at 8° from a, 20.1 along [111] and 270 at 16° from [01−1], with a harmonic mean of 15.6. Their density-of-states mass, with all bands and valleys, is 6.64 mₑ. At the edge's own wavevector, the next band lies 0.22 eV higher. Among the states within 0.1 eV of the edge, that vertical distance falls to about 0.11 eV.", "Holes, whose edge lies at the zone-boundary point k = (0.5, 0.5, −0.5): 10.9 mₑ at 11° from a, 21.9 at 12° from the normal to the ab plane and 110 at 4° from b, with a harmonic mean of 20.6. Their density-of-states mass, with all bands and valleys, is 13.2 mₑ. At the edge's own wavevector, the next band lies 0.05 eV lower. Among the states within 0.1 eV of the edge, that vertical distance falls to zero.", "The remaining notes are on the crystal's structure and ground state.", "Its volume ends 7% smaller than in the measured structure from which it began. The calculation leaves out thermal and zero-point expansion."], "on_the_method": {"known_error": "We have no test on crystals of molecules or on bands as narrow as its electrons' and holes', whose masses depend strongly on the functional, and whose real carriers often hop as small polarons."}}, "run_times": {"this_property": ["r²SCAN+rVV10 single point with band energies, 5 runs (64 atoms, 20 k-points): from 17 s (bands at 50 k-points) to 70 s (bands at 320 k-points) on 16 vCPUs, summing to 3.3 min.", "BoltzTraP2, band interpolation and Boltzmann transport (64 atoms, 4 bands, 105 irreducible k-points): 2 s on 4 vCPUs (AMD EPYC).", "Together these used 53 vCPU-minutes."]}}